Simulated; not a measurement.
{"formula": "BaZnSn", "space_group": "P-6m2", "property": "Mössbauer parameters", "of": {"nucleus": "119Sn"}, "method": {"name": "r²SCAN", "program": "dft", "known_error": "In our tests its isomer shifts missed 27 measured ones by 0.12 mm/s on average, and its splittings were typically a quarter off, and too large for tin(II)."}, "notes": ["The parameters are for atoms at rest. Velocities are for the γ ray of 23.87 keV. The splitting has the sign of eQVzz, for the excited level's tabulated quadrupole moment Q of −132 mb (Stone, IAEA, INDC(NDS)-0833, 2021).", "The isomer shift is against CaSnO₃ or SnO₂, from the density at the nucleus by a straight line that is fitted to the measured shifts of 27 sites. How well it ranks similar crystals hasn't been tested.", "Spin–orbit coupling is left out, which can move the gradients at and beside Sn. In our tests it moved some heavy elements' by next to nothing, and Bi's in Bi₂Se₃ by over half."], "values": {"sites": {"Sn": {"isomer_shift_mm_per_s": 1.83, "quadrupole_splitting_mm_per_s": 0.4, "Vzz_1e21_V_per_m2": -4.83, "asymmetry": 0, "Vzz_axis": "along c"}}}, "structure": {"cell": {"a": 4.656, "c": 5.064}, "sites": [["Ba", "1a", 0, 0, 0], ["Zn", "1d", "1/3", "2/3", 0.5], ["Sn", "1f", "2/3", "1/3", 0.5]], "relaxed_in": "r²SCAN", "starting_structure": "a calculated one from the Alexandria database"}, "ground_state": {"method": "r²SCAN", "program": "dft", "energy_above_hull_meV_per_atom": 13, "magnetic_order": "none"}, "notes_on_the_results": {"notes": ["By Löwdin's projections, Sn's valence shell holds 1.50 s and 3.61 p electrons, of which the p orbital along the axis of Vzz holds 1.23 electrons, and the two across it 1.19 each on average. These counts move charge from anions to cations, so they compare only between sites with like neighbours, and to about 0.03 electron. In our tests an imbalance of under 0.2 electron followed the gradient poorly. In a few test crystals an s electron was worth about +3.6 mm/s of shift, and a p electron −0.4.", "The remaining notes are on the crystal's structure and ground state.", "The crystal lies 13 meV per atom above another structure of this formula, a measured one (COD 1527804) in space group P6_3/mmc."]}, "run_times": {"this_property": ["r²SCAN single point with electric field gradients (3 atoms, 12,672 k-points): 20 s on 16 vCPUs (Intel Xeon).", "r²SCAN single point with electric field gradients (3 atoms, 4,800 k-points): 43 s on 4 vCPUs (Intel Xeon).", "r²SCAN single point (3 atoms, 2,548 k-points): 9 s on 4 vCPUs (AMD EPYC).", "Together these used 8.8 vCPU-minutes."]}}